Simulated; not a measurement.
{"formula": "RbNaNpCl6", "space_group": "P-31c", "property": "Bader charges", "method": {"name": "r²SCAN+U (U = 1 eV on Np), with Bader's analysis of the density", "program": "our DFT code", "known_error": "In our tests on over 100 crystals, our DFT code's and VASP's mean charges of an element differed by 0.01 e in the median, and by about 0.3 e at most, in perchlorates, where our DFT code's match a calculation with all the electrons."}, "notes": ["A Bader charge is not an oxidation state: in a salt it's usually smaller, and in an alloy it also counts how the atoms share the space.", "Our own script averages the atoms' charges, and gives any maximum of the density on a bond between two like atoms of a non-metal or metalloid to those atoms.", "The values leave out spin–orbit coupling.", "The remaining notes are on the crystal's structure and ground state.", "The ground state's moments on neptunium are the spins alone, without the orbital moments that spin–orbit coupling brings. The real moments on neptunium, and their order, may be quite different, or they may vanish.", "With spin–orbit coupling a gap in r²SCAN+U is usually too narrow, so it needn't be nearer the real one than the gap without.", "r²SCAN+U can choose the wrong magnetic order, or give one to a crystal that really has none."], "caution": "The crystal's structure or ground state is in some doubt; see the notes after the results.", "structure": {"cell": {"a": 7.097, "c": 14.134}, "sites": [["Rb", "2b", 0, 0, 0], ["Na", "2c", "1/3", "2/3", 0.25], ["Np", "2d", "2/3", "1/3", 0.25], ["Cl", "12i", 0.0195, 0.3764, 0.6437]], "relaxed_in": "r²SCAN+U (U = 1 eV on Np)", "starting_structure": "a calculated one from the Alexandria database"}, "values": {"mean_charges_e": {"Rb": 0.9, "Na": 0.89, "Np": 2.37, "Cl": -0.69}, "mean_basin_volumes_Å3": {"Rb": 29.6, "Na": 9.3, "Np": 18.4, "Cl": 36.7}}, "ground_state": {"method": "r²SCAN+U", "program": "our DFT code", "energy_above_hull_meV_per_atom": 4, "magnetic_order": "ferromagnetic", "kind_of_order_is_decided_in_this_method": false}, "notes_on_the_results": {"notes": ["The basins leave out 10% of the cell, where the density is under 0.001 electrons per bohr³.", "The remaining notes are on the crystal's structure and ground state.", "The magnetic order is undecided, since the lowest states are too close to rank with confidence. The spins lie 7.1 Å or more apart and hardly couple, so they would be paramagnetic at all but the lowest temperatures."]}, "run_times": {"this_property": ["Our DFT code, r²SCAN+U single point with Bader charges (18 atoms, 75 k-points, spin-polarised): 21 s on 16 vCPUs (AMD EPYC)."]}}